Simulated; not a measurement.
{"formula": "BaMgZn4Al2", "space_group": "R-3m", "property": "optical response and colour of a metal", "method": {"name": "r²SCAN", "program": "dft", "known_error": "In our tests on 21 metals, its reflectance near 633 nm missed the measured one by 4 percentage points in the median, but by 19 to 28 in copper, TiN and AuAl₂, and in an earlier test by 38 in VN."}, "notes": ["The spectrum is that of independent particles, without local fields or spin–orbit coupling. The free electrons' damping isn't calculated, but taken as 0.1 eV. The transitions between bands are smeared by 0.1 eV, and their lifetimes, which would smooth peaks and dips, are left out.", "A reflectance is a flat surface's at normal incidence, and the colour is that of its mirror reflection in daylight. They and ε are means over polarisations. The film is free-standing and has that mean ε, and the sunlight is AM1.5G. The sphere is far smaller than the wavelength, and a value for a range is a mean over photon energy.", "The lowest plasmon is taken as the first energy at which ε₁ rises through zero with an ε₂ under 2, or under 5 if that zero is sharp. The strongest peak of energy loss can lie far higher. Over 8 eV ε₁ often grazes zero, so the plasmon can be many eV wide, and another zero could have counted. Its energy hasn't been tested against measurement."], "values": {"unscreened_plasma_energy_of_free_electrons_eV": 5.17, "least_unscreened_plasma_energy_over_polarisations_eV": 3.28, "polarisation_of_plasmon_and_onset": "across c", "lowest_plasmon_eV": 11.11, "interband_onset_eV": null, "reflectance_percent": {"450 nm": 69, "550 nm": 63, "633 nm": 62, "650 nm": 62}, "permittivity_at_633_nm": {"ε1": -6.5, "ε2": 27}, "interband_ε2": {"0.5 eV": 48, "0.75 eV": 39, "1 eV": 42, "1.25 eV": 38, "1.5 eV": 31, "2 eV": 26, "3 eV": 16, "5 eV": 2.5}, "plasmonic_quality_−ε1/ε2_at_633_nm": 0.25, "colour_CIELAB": {"L*": 84, "a*": 1, "b*": -5, "C*": 5}, "sunlight_absorbed_by_an_opaque_piece_percent": 34, "daylight_through_a_10_nm_film_percent": 17, "width_of_hyperbolic_range_eV": 0.0, "absorption_of_a_small_sphere_in_water_um2_per_um3": {"400 to 700 nm": 9.2, "700 to 1350 nm": 4.0}, "mean_interband_ε2_from_800_to_2500_nm": 39}, "structure": {"cell": {"a": 4.369, "c": 30.17}, "sites": [["Ba", "3a", 0, 0, 0], ["Mg", "3b", 0, 0, 0.5], ["Zn", "6c", 0, 0, 0.1231], ["Zn", "6c", 0, 0, 0.4089], ["Al", "6c", 0, 0, 0.2323]], "relaxed_in": "r²SCAN", "starting_structure": "a calculated one from the Alexandria database"}, "ground_state": {"method": "r²SCAN", "program": "dft", "energy_above_hull_meV_per_atom": 110, "magnetic_order": "none"}, "notes_on_the_results": {"notes": ["The free electrons' plasma energy is 5.17 eV (5.9 across c and 3.3 along c). The plasmon is given for light polarised across c, where the crystal conducts best. With the transitions between bands, the lowest plasmon lies at 11.11 eV, where that polarisation's ε₁ rises through zero and ε₂, with the free electrons' part, is 0.43.", "For light polarised across c, the ε₂ of the transitions between bands is already over 1 at 0.3 eV, the lowest energy that is looked at, so no onset is given. A clear window, in which it stays under 1 just above the plasmon, is looked for only where the plasmon lies under 5 eV.", "At 633 nm, by axis, ε is −15 + 31i across c and 10 + 18i along c. Depending on the polarisation, it reflects 70% across c and 47% along c, a contrast of 23 points.", "The absorption of a small sphere of it in water has no strong, clear peak between 0.5 and 5 eV, but rises to 130 μm² per μm³ by 5 eV. The sphere's plasmon needs ε₁ near −3.5 and a small ε₂.", "From 1.05 eV to 2.69 eV, ε₁ is negative for one polarisation and positive for another. But to count as hyperbolic it has to be larger in size than ε₂ in both, and no such range is 0.05 eV wide. Within that stretch it comes nearest at 2.12 eV, where ε is −16 + 25i across c and 13 + 19i along c."]}, "run_times": {"this_property": ["r²SCAN single point with independent-particle optics (8 atoms, 432 k-points, 91 bands, k·p interpolation between the k-points): 99 s on 4 vCPUs (Intel Xeon)."]}}